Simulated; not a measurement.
{"formula": "In2S3", "space_group": "Imm2", "property": "large polarons", "method": {"name": "r²SCAN+rVV10, by Fröhlich's model and Feynman's solution of it, from the band masses, the Born charges and the vibrations at Γ, with the response to a field in r²SCAN", "program": "dft", "known_error": "In our tests on six simple semiconductors and halides, the electrons' coupling lay within 20% of the value that follows from measurements in five (listed by Devreese, arXiv:cond-mat/0004497) and was half of it in CuCl (whose measured phonon we took from memory), and holes, edges of d or f bands and compounds of Pb, Bi or Po weren't tested."}, "notes": ["Spin–orbit coupling is left out. Where an edge is made of the levels of In, other than s levels, it can change that carrier's mass severalfold, and the other values change with the mass.", "Masses are in electron masses, at the polar phonons' energy from each band edge, and α is the Fröhlich coupling. The model leaves out short-range forces, which can trap a carrier whatever its α.", "Here k is in the reciprocal vectors of the cell that is given.", "The remaining notes are on the crystal's structure and ground state.", "The gap in r²SCAN+rVV10 is typically 20 to 30% too narrow, by our tests."], "caution": "Some of these results are doubtful; see the notes after them.", "values": {"electron_frohlich_coupling": 1.06, "electron_polaron_binding_meV": 24, "electron_polaron_mass_m_e": 0.25, "hole_frohlich_coupling": 2.75, "hole_polaron_binding_meV": 67, "hole_polaron_mass_m_e": 3.2, "mean_longitudinal_polar_phonon_meV": 22}, "structure": {"cell": {"a": 3.944, "b": 11.964, "c": 5.482}, "sites": [["In", "4d", 0, 0.1565, 0], ["S", "2a", 0, 0, 0.2718], ["S", "4d", 0, 0.3409, 0.2165]], "relaxed_in": "r²SCAN+rVV10", "starting_structure": "a calculated one from the Alexandria database"}, "ground_state": {"method": "r²SCAN+rVV10", "program": "dft", "energy_above_hull_meV_per_atom": 69, "magnetic_order": "none"}, "notes_on_the_results": {"notes": ["ε∞ is 5.61 and ε₀ is 11.8, and 1/ε∞ − 1/ε₀, as a mean over directions, is 0.0875. The longitudinal polar modes that screen most lie between 7 and 46 meV. One mean stands for them only roughly.", "Electrons, at Γ: the conductivity mass is 0.21, and α uses ⟨√m⟩² = 0.21. Summed over the polar modes, α is 1.06, and with a mean phonon of 22 meV the length √(ħ/2mω) is 29.0 Å. The polaron is bound by 23.7 meV, and its mass is 0.25.", "Holes, at the zone-boundary point k = (0, 1, 0): the conductivity mass is 1.2, and α uses ⟨√m⟩² = 1.7. Summed over the polar modes, α is 2.75, and with a mean phonon of 24 meV the length √(ħ/2mω) is 9.7 Å. The polaron is bound by 67.3 meV, and its mass is 3.2. With the band's anisotropy, the coupling adds to the polaron's mass, to first order, as α = 4.46 would in a round band. By direction and band, the masses run from about 0.55 to 7.0 or more, so one mass stands for them only roughly.", "Each band within 0.12 eV of an edge is calculated out to 0.4 Å⁻¹ from it, and interpolated smoothly between the calculated directions. The conductivity mass is from the carriers' mean squared speed in those bands, by Boltzmann's weights. Their kT is set to two fifths of the phonons' energy, so that a parabolic band's current would be carried at that energy.", "For the coupling and the range of masses, a band is taken as a parabola in each direction, which understates α and the polaron's mass where it flattens further out. Where it doesn't reach the phonons' energy, the parabola is fitted where it comes nearest to that, and is rough. In the coupling, a split-off band counts by its Boltzmann factor at 300 K, or is left out if it's over 0.04 eV away and flat in some direction. A polaron's mass is the conductivity mass times the factor that Feynman's whole solution gives for the ellipsoid that best fits its band.", "With so narrow a calculated gap, ε∞ and a light band's mass can be far off, and the polarons' values with them.", "The remaining notes are on the crystal's structure and ground state.", "The crystal lies 69 meV per atom above another structure of this formula, a measured one (COD 4000813) in space group I4_1/amd."]}, "run_times": {"this_property": ["r²SCAN+rVV10 finite-difference Γ-point phonons with their ground state, 2 runs (5 atoms): 38 s (200 k-points) and 82 s (648 k-points) on 16 vCPUs (Intel Xeon).", "r²SCAN DFPT permittivity and Born charges with their ground state (5 atoms, 200 k-points, further k-points of its own for the field's response): 35 s on 16 vCPUs (Intel Xeon).", "r²SCAN+rVV10 single point with band energies, 2 runs (5 atoms, 72 k-points, bands at 56 k-points): 12 s each on 4 vCPUs (Intel Xeon).", "Together these used 43 vCPU-minutes."]}}